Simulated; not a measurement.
{"formula": "Sr4Cu", "space_group": "Pm-3m", "property": "optical response and colour of a metal", "method": {"name": "r²SCAN", "program": "dft", "known_error": "In our tests on 21 metals, its reflectance near 633 nm missed the measured one by 4 percentage points in the median, but by 19 to 28 in copper, TiN and AuAl₂, and in an earlier test by 38 in VN."}, "notes": ["The spectrum is that of independent particles, without local fields or spin–orbit coupling. The free electrons' damping isn't calculated, but taken as 0.1 eV. The transitions between bands are smeared by 0.1 eV, and their lifetimes, which would smooth peaks and dips, are left out.", "A reflectance is a flat surface's at normal incidence, and the colour is that of its mirror reflection in daylight. They and ε are means over polarisations. The film is free-standing and has that mean ε, and the sunlight is AM1.5G. The sphere is far smaller than the wavelength, and a value for a range is a mean over photon energy. The dip is the lowest clear local minimum from 390 to 750 nm, and its place is only rough.", "r²SCAN puts the filled d bands of Cu too high, so any transitions from them begin too low, in a true metal by some tenths of an eV. These are the figures of the magnetic order that is given, and can change much with that order. The plasma energy and colour can be far off if the moments are false.", "The lowest plasmon is taken as the first energy at which ε₁ rises through zero with an ε₂ under 2, or under 5 if that zero is sharp. The strongest peak of energy loss can lie far higher."], "caution": "The crystal's structure or ground state is in some doubt; see the notes after the results.", "values": {"unscreened_plasma_energy_of_free_electrons_eV": 3.12, "lowest_plasmon_eV": 4.41, "interband_onset_eV": null, "width_of_clear_window_above_plasmon_eV": 0.0, "reflectance_percent": {"450 nm": 44, "550 nm": 71, "633 nm": 69, "650 nm": 69}, "permittivity_at_633_nm": {"ε1": -8.4, "ε2": 6.8}, "dip_in_reflectance": {"wavelength_nm": 440, "reflectance_percent": 43}, "interband_ε2": {"0.5 eV": 33, "0.75 eV": 28, "1 eV": 22, "1.25 eV": 18, "1.5 eV": 15, "2 eV": 6.4, "3 eV": 2.8, "5 eV": 1.8}, "plasmonic_quality_−ε1/ε2_at_633_nm": 1.2, "colour_CIELAB": {"L*": 87, "a*": -7, "b*": 18, "C*": 19}, "sunlight_absorbed_by_an_opaque_piece_percent": 36, "daylight_through_a_10_nm_film_percent": 59, "absorption_of_a_small_sphere_in_water_um2_per_um3": {"400 to 700 nm": 63, "700 to 1350 nm": 7.7}, "mean_interband_ε2_from_800_to_2500_nm": 23}, "structure": {"cell": {"a": 6.17}, "sites": [["Sr", "1a", 0, 0, 0], ["Sr", "3c", 0, 0.5, 0.5], ["Cu", "1b", 0.5, 0.5, 0.5]], "relaxed_in": "r²SCAN", "starting_structure": "a calculated one from the Alexandria database"}, "ground_state": {"method": "r²SCAN", "program": "dft", "energy_above_hull_meV_per_atom": 47, "magnetic_order": "ferromagnetic"}, "notes_on_the_results": {"notes": ["With the transitions between bands, the lowest plasmon lies at 4.41 eV, where the mean ε₁ rises through zero and ε₂, with the free electrons' part, is 1.5.", "Up to 8 eV, the mean ε₂ of the transitions between bands has local peaks of 3.3 at 2.9 eV, 1.8 at 4.8 eV and 1.7 at 6.0 eV. It is already over 1 at 0.3 eV, the lowest energy that is looked at, so no onset is given. It is over 1 at the plasmon, so no clear window, in which it would stay under 1, opens there.", "Between 0.5 and 5 eV, a small sphere of it in water absorbs with its most prominent peak at 2.60 eV, where its cross-section for each volume is 114 μm² per μm³ and ε is −3.2 + 2.4i. The sphere's plasmon needs ε₁ near −3.5 and a small ε₂.", "The remaining notes are on the crystal's structure and ground state.", "DFT often gives a metal weak moments that the real one lacks, so this one's may not be real."]}, "run_times": {"this_property": ["r²SCAN single point with independent-particle optics (5 atoms, 500 k-points, 114 bands, k·p interpolation between the k-points, spin-polarised): 1.7 min on 4 vCPUs (AMD EPYC)."]}}